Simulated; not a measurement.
{"formula": "AgZnGaS3", "space_group": "Cm", "property": "point defect", "of": {"defect": "Li on Zn's site"}, "method": {"name": "HSE06 supercell at one k-point, with the atoms held where r²SCAN left them after a search in PBEsol, and corrected for its size", "program": "VASP 6.6.1, with our DFT code for the band gap and the permittivities, and pydefect 0.10.1 for the correction"}, "notes": ["Charges from +1 to −1 were calculated, in a supercell of 48 atoms whose images lie 9.5 Å apart. There, at one mean-value k-point, away from Γ, VASP relaxed eight defect structures with PBEsol, and then, with r²SCAN, the best at each charge that the defect held. A relaxation stops, often at its first step in the second functional, once it is predicted to gain under 4 meV more in the first or 8 meV in the second, and that gain is counted. One that runs out of steps may have up to 50 meV left. The size correction (after Kumagai and Oba) uses a static permittivity of 8.6 to 9.4 by axis.", "Only the nearest neighbours are listed, so longer bonds may be left out.", "The remaining notes are on the crystal's structure and ground state.", "r²SCAN puts Cu's and Ag's filled d levels too high, so such a compound's gap is typically 0.6 to 1.1 eV too narrow, and can close."], "caution": "Some of these results are doubtful; see the notes after them.", "structure": {"cell": {"a": 12.933, "b": 3.798, "c": 5.666, "beta": 115.86}, "sites": [["Ag", "2a", 0, 0, 0], ["Zn", "2a", 0.3326, 0, 0.3155], ["Ga", "2a", 0.6638, 0, 0.6643], ["S", "2a", 0.1777, 0, 0.4378], ["S", "2a", 0.4986, 0, 0.6981], ["S", "2a", 0.8182, 0, 0.0662]], "relaxed_in": "r²SCAN", "starting_structure": "a calculated one, made by putting other elements into a structure from the Materials Project or the Crystallography Open Database and relaxing it with the learned potential PET-OMat"}, "values": {"host_band_gap_eV": 1.93, "stable_charges": [0, -1], "transition_levels": [{"charges": "0/-1", "above_valence_band_eV": null, "below_conduction_band_eV": null}]}, "ground_state": {"method": "r²SCAN", "program": "our DFT code", "energy_above_hull_meV_per_atom": 22, "magnetic_order": "none"}, "notes_on_the_results": {"notes": ["VASP then ran HSE06 on two of the defect's structures and on the perfect cell, with the atoms held. Those are the states that were stable in r²SCAN or might become so, and the hybrid hasn't tested any other charge. The valence-band top is the perfect cell's highest level, moved by r²SCAN's step from its k-point to the true top, and the gap of 1.9 eV is HSE06's by our DFT code.", "A carrier that is widely spread in r²SCAN isn't shown to be localised in the hybrid. In so small a cell its exchange with itself and the size correction then make its level too deep, so that isn't settled. In our tests such acceptors came out 0.15 to 0.35 eV deeper than measured.", "As the Fermi level rises through the gap, the defect's charge goes from 0 to −1. (0/−1) isn't settled, and came out 0.14 eV above the valence-band top and 1.79 eV below the conduction-band bottom. No positive state was found to be stable in the gap.", "Counting from the valence-band top, the study from r²SCAN's energies, in the same gap, has (0/−1) not settled.", "At a charge of −1, it has 4 S at 2.34 to 2.41 Å, where Zn had 4 S at 2.29 to 2.39 Å. At a charge of 0, with one unpaired electron and 72% of the atoms' spin on three S and two Ag, it has 4 S at 2.36 to 2.42 Å, where Zn had 4 S at 2.29 to 2.39 Å."], "on_the_method": {"known_error": "Only two deep acceptors' levels were checked, which were 0.06 and 0.13 eV deeper than measured."}}, "run_times": {"this_property": ["Our DFT code, r²SCAN single point (6 atoms, 64 k-points): 4 s on 4 vCPUs (AMD EPYC 9R45).", "Our DFT code, HSE06 single point with band energies (6 atoms, 135 k-points, bands at 1 k-point): 69 s on 16 vCPUs (Intel Xeon).", "Our DFT code, r²SCAN single point with band energies (6 atoms, 135 k-points, bands at 4 k-points): 13 s on 4 vCPUs (Intel Xeon).", "Our DFT code, r²SCAN DFPT Γ-point phonons, permittivity and Born charges with their ground state (6 atoms, 200 k-points, 1,372-point k-mesh for the density and further k-points of its own for the field's response): 49 s on 16 vCPUs (AMD EPYC).", "pydefect, finite-size charge corrections, 15 runs: 1 to 3 s each on 4 vCPUs (AMD EPYC), summing to 30 s.", "Its runs, timed or not, include those on the perfect crystal, and the semilocal search for the defect's structures."]}}